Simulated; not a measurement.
{"formula": "ZnAlSb2", "space_group": "I-42d", "property": "Bader charges", "method": {"name": "r²SCAN+rVV10, with Bader's analysis of the density", "program": "our DFT code", "known_error": "In our tests on over 100 crystals, our DFT code's and VASP's mean charges of an element differed by 0.01 e in the median, and by about 0.3 e at most, in perchlorates, where our DFT code's match a calculation with all the electrons."}, "notes": ["A Bader charge is not an oxidation state: in a salt it's usually smaller, and in an alloy it also counts how the atoms share the space.", "Our own script averages the atoms' charges, and gives any maximum of the density on a bond between two like atoms of a non-metal or metalloid to those atoms.", "Electrons between the atoms, as in an electride, count as an atom's unless the density has a maximum there.", "The values leave out spin–orbit coupling."], "structure": {"cell": {"a": 6.143, "c": 11.993}, "sites": [["Zn", "4a", 0, 0, 0], ["Al", "4b", 0, 0, 0.5], ["Sb", "8d", 0.2436, 0.25, 0.125]], "relaxed_in": "r²SCAN+rVV10", "starting_structure": "a calculated one from the Alexandria database"}, "values": {"mean_charges_e": {"Zn": 0.27, "Al": 1.72, "Sb": -1.0}, "mean_basin_volumes_Å3": {"Zn": 18.9, "Al": 10.9, "Sb": 41.7}}, "ground_state": {"method": "r²SCAN+rVV10", "program": "our DFT code", "energy_above_hull_meV_per_atom": 108, "magnetic_order": "none"}, "run_times": {"this_property": ["Our DFT code, r²SCAN+rVV10 single point with Bader charges (8 atoms, 432 k-points): 43 s on 4 vCPUs (Intel Xeon)."]}}